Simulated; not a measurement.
{"series": "recombinative desorption, as the face changes (reaction: CH₃* + H* → CH₄(g); crystal: 4H-SiC; cover of the other sites: H)", "what_changes": "the face", "about": "These values are gathered from the members' own records, and the series may have further members that aren't given here. A pair of members is compared in the methods that have both. The methods disagree on it if two put it in opposite orders, each by more than any stated margin, and it's otherwise too close to tell if one is within that margin. Signs are counted likewise. A percentage is null where the mean size is within the margin. Agreement between methods doesn't show that they're right.", "quantities": [{"quantity": "the barrier from the lowest earlier minimum on the surface to the saddle, in eV", "methods_and_checks": [{"for": ["(000-1) with bilayer steps, at two neighbouring atoms of a step's edge (Si–CH₃ and Si–H)"], "about": "Plane-wave PAW DFT on slabs in the DFT code, with no zero-point terms. A learned potential proposed the structures, r²SCAN+rVV10 converged them, and any other method is a single point on those. This sort of step missed our check against measurements. Against 6 measured barriers to the desorption of H₂ from Si, Ge and diamond, and of HCl and HBr from Ge, with zero-point terms added and the lowest of our mechanisms for each, r²SCAN+rVV10 was off by 0.33 eV on average (15% of their mean size), and too high in 4. On the same structures the error was 0.34 eV (15%) in HSE06-D3(BJ), 0.43 eV (19%) in rev-vdW-DF2, 0.49 eV (21%) in RPBE. Of 8 differences over 0.3 eV between those cases, r²SCAN+rVV10 had the right sign in 8, and was off by 0.63 eV (39%) on average. Most of the references rest on desorption peaks with an assumed prefactor, and are uncertain by about 15%. The largest misses, on diamond, are each for one mechanism. RPBE has no dispersion term, so can put a state that dispersion binds, as it does a large adsorbed molecule, far too high. The methods' agreement is therefore also counted without it. A value “on a cluster” is a hybrid's on the slab, corrected to the named method on a cluster that is cut from it, and so isn't independent of that hybrid's."}, {"for": ["(0001) with bilayer steps, at two neighbouring atoms of a step's edge (C–CH₃ and C–H)", "(11-20), at two bonded surface atoms (Si–CH₃ and C–H)"], "about": "Plane-wave PAW DFT on slabs in the DFT code, with no zero-point terms. A learned potential proposed the structures, r²SCAN+rVV10 converged them, and any other method is a single point on those. This sort of step missed our check against measurements. Against 6 measured barriers to the desorption of H₂ from Si, Ge and diamond, and of HCl and HBr from Ge, with zero-point terms added and the lowest of our mechanisms for each, r²SCAN+rVV10 was off by 0.33 eV on average (15% of their mean size), and too high in 4. On the same structures the error was 0.34 eV (15%) in HSE06-D3(BJ), 0.43 eV (19%) in rev-vdW-DF2, 0.49 eV (21%) in RPBE. Of 8 differences over 0.3 eV between those cases, r²SCAN+rVV10 had the right sign in 8, and was off by 0.63 eV (39%) on average. Most of the references rest on desorption peaks with an assumed prefactor, and are uncertain by about 15%. The largest misses, on diamond, are each for one mechanism. RPBE has no dispersion term, so can put a state that dispersion binds, as it does a large adsorbed molecule, far too high. The methods' agreement is therefore also counted without it."}], "members": [{"member": "(000-1) with bilayer steps, at two neighbouring atoms of a step's edge (Si–CH₃ and Si–H)", "note": "Its own record lists a doubt.", "r²SCAN+rVV10": 3.53, "CCSD(T) on a cluster": 3.87, "HSE06-D3(BJ)": 3.59, "rev-vdW-DF2": 3.27, "RPBE": 3.26, "ωB97M-V": 3.81}, {"member": "(0001) with bilayer steps, at two neighbouring atoms of a step's edge (C–CH₃ and C–H)", "note": "Only a part of the step has a saddle."}, {"member": "(11-20), at two bonded surface atoms (Si–CH₃ and C–H)", "r²SCAN+rVV10": 3.46, "HSE06-D3(BJ)": 3.49, "rev-vdW-DF2": 3.35, "RPBE": 3.31, "ωB97M-V": 3.69}], "agreement": {"margin": 0.03, "all methods but CCSD(T) on a cluster and RPBE": {"on_each_member's_sign": {"agree": 2, "disagree": 0}, "on_each_pair's_order": {"agree": 0, "disagree": 1}}, "all methods": {"on_each_member's_sign": {"agree": 2, "disagree": 0}, "on_each_pair's_order": {"agree": 0, "disagree": 1}}, "HSE06-D3(BJ) against r²SCAN+rVV10": {"on_each_member's_sign": {"agree": 2, "disagree": 0}, "on_each_pair's_order": {"agree": 1, "disagree": 0}, "mean_difference": 0.045, "mean_absolute_difference_as_percent_of_the_mean_size": 1.3, "mean_absolute_difference_in_changes_between_members_as_percent_of_their_mean_size": 42.9}, "rev-vdW-DF2 against r²SCAN+rVV10": {"on_each_member's_sign": {"agree": 2, "disagree": 0}, "on_each_pair's_order": {"agree": 0, "disagree": 1}, "mean_difference": -0.185, "mean_absolute_difference_as_percent_of_the_mean_size": 5.3, "mean_absolute_difference_in_changes_between_members_as_percent_of_their_mean_size": 214.3}, "ωB97M-V against r²SCAN+rVV10": {"on_each_member's_sign": {"agree": 2, "disagree": 0}, "on_each_pair's_order": {"agree": 1, "disagree": 0}, "mean_difference": 0.255, "mean_absolute_difference_as_percent_of_the_mean_size": 7.3, "mean_absolute_difference_in_changes_between_members_as_percent_of_their_mean_size": 71.4}, "RPBE against r²SCAN+rVV10": {"on_each_member's_sign": {"agree": 2, "disagree": 0}, "on_each_pair's_order": {"agree": 0, "disagree": 1}, "mean_difference": -0.21, "mean_absolute_difference_as_percent_of_the_mean_size": 6.0, "mean_absolute_difference_in_changes_between_members_as_percent_of_their_mean_size": 171.4}}}, {"quantity": "the largest rise on the whole way from the reactants to the products, any desorption included, in eV", "methods_and_checks": [{"for": ["(000-1) with bilayer steps, at two neighbouring atoms of a step's edge (Si–CH₃ and Si–H)"], "about": "Plane-wave PAW DFT on slabs in the DFT code, with no zero-point terms. A learned potential proposed the structures, r²SCAN+rVV10 converged them, and any other method is a single point on those. This sort of step missed our check against measurements. Against 6 measured barriers to the desorption of H₂ from Si, Ge and diamond, and of HCl and HBr from Ge, with zero-point terms added and the lowest of our mechanisms for each, r²SCAN+rVV10 was off by 0.33 eV on average (15% of their mean size), and too high in 4. On the same structures the error was 0.34 eV (15%) in HSE06-D3(BJ), 0.43 eV (19%) in rev-vdW-DF2, 0.49 eV (21%) in RPBE. Of 8 differences over 0.3 eV between those cases, r²SCAN+rVV10 had the right sign in 8, and was off by 0.63 eV (39%) on average. Most of the references rest on desorption peaks with an assumed prefactor, and are uncertain by about 15%. The largest misses, on diamond, are each for one mechanism. RPBE has no dispersion term, so can put a state that dispersion binds, as it does a large adsorbed molecule, far too high. The methods' agreement is therefore also counted without it. A value “on a cluster” is a hybrid's on the slab, corrected to the named method on a cluster that is cut from it, and so isn't independent of that hybrid's."}, {"for": ["(0001) with bilayer steps, at two neighbouring atoms of a step's edge (C–CH₃ and C–H)", "(11-20), at two bonded surface atoms (Si–CH₃ and C–H)"], "about": "Plane-wave PAW DFT on slabs in the DFT code, with no zero-point terms. A learned potential proposed the structures, r²SCAN+rVV10 converged them, and any other method is a single point on those. This sort of step missed our check against measurements. Against 6 measured barriers to the desorption of H₂ from Si, Ge and diamond, and of HCl and HBr from Ge, with zero-point terms added and the lowest of our mechanisms for each, r²SCAN+rVV10 was off by 0.33 eV on average (15% of their mean size), and too high in 4. On the same structures the error was 0.34 eV (15%) in HSE06-D3(BJ), 0.43 eV (19%) in rev-vdW-DF2, 0.49 eV (21%) in RPBE. Of 8 differences over 0.3 eV between those cases, r²SCAN+rVV10 had the right sign in 8, and was off by 0.63 eV (39%) on average. Most of the references rest on desorption peaks with an assumed prefactor, and are uncertain by about 15%. The largest misses, on diamond, are each for one mechanism. RPBE has no dispersion term, so can put a state that dispersion binds, as it does a large adsorbed molecule, far too high. The methods' agreement is therefore also counted without it."}], "members": [{"member": "(000-1) with bilayer steps, at two neighbouring atoms of a step's edge (Si–CH₃ and Si–H)", "note": "Its own record lists a doubt.", "r²SCAN+rVV10": 3.53, "CCSD(T) on a cluster": 3.87, "HSE06-D3(BJ)": 3.59, "rev-vdW-DF2": 3.27, "RPBE": 3.26, "ωB97M-V": 3.81}, {"member": "(0001) with bilayer steps, at two neighbouring atoms of a step's edge (C–CH₃ and C–H)", "note": "Its own record lists a doubt. One of its bonds parts where no saddle was located, so its value may be too low.", "r²SCAN+rVV10": 3.47, "HSE06-D3(BJ)": 3.78, "rev-vdW-DF2": 3.6, "RPBE": 3.34, "ωB97M-V": 4.08}, {"member": "(11-20), at two bonded surface atoms (Si–CH₃ and C–H)", "r²SCAN+rVV10": 3.46, "HSE06-D3(BJ)": 3.49, "rev-vdW-DF2": 3.35, "RPBE": 3.31, "ωB97M-V": 3.69}], "agreement": {"margin": 0.03, "all methods but CCSD(T) on a cluster and RPBE": {"on_each_member's_sign": {"agree": 3, "disagree": 0}, "on_each_pair's_order": {"agree": 0, "disagree": 2, "too_close_to_tell": 1}}, "all methods": {"on_each_member's_sign": {"agree": 3, "disagree": 0}, "on_each_pair's_order": {"agree": 0, "disagree": 2, "too_close_to_tell": 1}}, "HSE06-D3(BJ) against r²SCAN+rVV10": {"on_each_member's_sign": {"agree": 3, "disagree": 0}, "on_each_pair's_order": {"agree": 1, "disagree": 1, "too_close_to_tell": 1}, "mean_difference": 0.133, "mean_absolute_difference_as_percent_of_the_mean_size": 3.8, "mean_absolute_difference_in_changes_between_members_as_percent_of_their_mean_size": 400.0}, "rev-vdW-DF2 against r²SCAN+rVV10": {"on_each_member's_sign": {"agree": 3, "disagree": 0}, "on_each_pair's_order": {"agree": 0, "disagree": 2, "too_close_to_tell": 1}, "mean_difference": -0.08, "mean_absolute_difference_as_percent_of_the_mean_size": 4.8, "mean_absolute_difference_in_changes_between_members_as_percent_of_their_mean_size": 557.1}, "ωB97M-V against r²SCAN+rVV10": {"on_each_member's_sign": {"agree": 3, "disagree": 0}, "on_each_pair's_order": {"agree": 1, "disagree": 1, "too_close_to_tell": 1}, "mean_difference": 0.373, "mean_absolute_difference_as_percent_of_the_mean_size": 10.7, "mean_absolute_difference_in_changes_between_members_as_percent_of_their_mean_size": 542.9}, "RPBE against r²SCAN+rVV10": {"on_each_member's_sign": {"agree": 3, "disagree": 0}, "on_each_pair's_order": {"agree": 0, "disagree": 2, "too_close_to_tell": 1}, "mean_difference": -0.183, "mean_absolute_difference_as_percent_of_the_mean_size": 5.3, "mean_absolute_difference_in_changes_between_members_as_percent_of_their_mean_size": 200.0}}}, {"quantity": "the reaction energy, in eV", "methods_and_checks": [{"for": ["(000-1) with bilayer steps, at two neighbouring atoms of a step's edge (Si–CH₃ and Si–H)"], "about": "Plane-wave PAW DFT on slabs in the DFT code, with no zero-point terms. A learned potential proposed the structures, r²SCAN+rVV10 converged them, and any other method is a single point on those. This sort of step missed our check against measurements. Against 6 measured barriers to the desorption of H₂ from Si, Ge and diamond, and of HCl and HBr from Ge, with zero-point terms added and the lowest of our mechanisms for each, r²SCAN+rVV10 was off by 0.33 eV on average (15% of their mean size), and too high in 4. On the same structures the error was 0.34 eV (15%) in HSE06-D3(BJ), 0.43 eV (19%) in rev-vdW-DF2, 0.49 eV (21%) in RPBE. Of 8 differences over 0.3 eV between those cases, r²SCAN+rVV10 had the right sign in 8, and was off by 0.63 eV (39%) on average. Most of the references rest on desorption peaks with an assumed prefactor, and are uncertain by about 15%. The largest misses, on diamond, are each for one mechanism. RPBE has no dispersion term, so can put a state that dispersion binds, as it does a large adsorbed molecule, far too high. The methods' agreement is therefore also counted without it. A value “on a cluster” is a hybrid's on the slab, corrected to the named method on a cluster that is cut from it, and so isn't independent of that hybrid's."}, {"for": ["(0001) with bilayer steps, at two neighbouring atoms of a step's edge (C–CH₃ and C–H)", "(11-20), at two bonded surface atoms (Si–CH₃ and C–H)"], "about": "Plane-wave PAW DFT on slabs in the DFT code, with no zero-point terms. A learned potential proposed the structures, r²SCAN+rVV10 converged them, and any other method is a single point on those. This sort of step missed our check against measurements. Against 6 measured barriers to the desorption of H₂ from Si, Ge and diamond, and of HCl and HBr from Ge, with zero-point terms added and the lowest of our mechanisms for each, r²SCAN+rVV10 was off by 0.33 eV on average (15% of their mean size), and too high in 4. On the same structures the error was 0.34 eV (15%) in HSE06-D3(BJ), 0.43 eV (19%) in rev-vdW-DF2, 0.49 eV (21%) in RPBE. Of 8 differences over 0.3 eV between those cases, r²SCAN+rVV10 had the right sign in 8, and was off by 0.63 eV (39%) on average. Most of the references rest on desorption peaks with an assumed prefactor, and are uncertain by about 15%. The largest misses, on diamond, are each for one mechanism. RPBE has no dispersion term, so can put a state that dispersion binds, as it does a large adsorbed molecule, far too high. The methods' agreement is therefore also counted without it."}], "members": [{"member": "(000-1) with bilayer steps, at two neighbouring atoms of a step's edge (Si–CH₃ and Si–H)", "note": "Its own record lists a doubt. The program warned of one of its states in RPBE.", "r²SCAN+rVV10": 2.75, "HSE06-D3(BJ)": 2.95, "rev-vdW-DF2": 2.72, "RPBE": 2.1, "ωB97M-V": 3.28}, {"member": "(0001) with bilayer steps, at two neighbouring atoms of a step's edge (C–CH₃ and C–H)", "note": "Its own record lists a doubt.", "r²SCAN+rVV10": 2.93, "HSE06-D3(BJ)": 3.27, "rev-vdW-DF2": 3.1, "RPBE": 2.39, "ωB97M-V": 3.46}, {"member": "(11-20), at two bonded surface atoms (Si–CH₃ and C–H)", "r²SCAN+rVV10": 2.75, "HSE06-D3(BJ)": 2.85, "rev-vdW-DF2": 2.57, "RPBE": 1.99, "ωB97M-V": 2.88}], "agreement": {"margin": 0.03, "all methods but RPBE": {"on_each_member's_sign": {"agree": 3, "disagree": 0}, "on_each_pair's_order": {"agree": 2, "disagree": 0, "too_close_to_tell": 1}}, "all methods": {"on_each_member's_sign": {"agree": 3, "disagree": 0}, "on_each_pair's_order": {"agree": 2, "disagree": 0, "too_close_to_tell": 1}}, "HSE06-D3(BJ) against r²SCAN+rVV10": {"on_each_member's_sign": {"agree": 3, "disagree": 0}, "on_each_pair's_order": {"agree": 2, "disagree": 0, "too_close_to_tell": 1}, "mean_difference": 0.213, "mean_absolute_difference_as_percent_of_the_mean_size": 7.6, "mean_absolute_difference_in_changes_between_members_as_percent_of_their_mean_size": 133.3}, "rev-vdW-DF2 against r²SCAN+rVV10": {"on_each_member's_sign": {"agree": 3, "disagree": 0}, "on_each_pair's_order": {"agree": 2, "disagree": 0, "too_close_to_tell": 1}, "mean_difference": -0.0133, "mean_absolute_difference_as_percent_of_the_mean_size": 4.5, "mean_absolute_difference_in_changes_between_members_as_percent_of_their_mean_size": 194.4}, "ωB97M-V against r²SCAN+rVV10": {"on_each_member's_sign": {"agree": 3, "disagree": 0}, "on_each_pair's_order": {"agree": 2, "disagree": 0, "too_close_to_tell": 1}, "mean_difference": 0.397, "mean_absolute_difference_as_percent_of_the_mean_size": 14.1, "mean_absolute_difference_in_changes_between_members_as_percent_of_their_mean_size": 222.2}, "RPBE against r²SCAN+rVV10": {"on_each_member's_sign": {"agree": 3, "disagree": 0}, "on_each_pair's_order": {"agree": 2, "disagree": 0, "too_close_to_tell": 1}, "mean_difference": -0.65, "mean_absolute_difference_as_percent_of_the_mean_size": 23.1, "mean_absolute_difference_in_changes_between_members_as_percent_of_their_mean_size": 122.2}}}]}